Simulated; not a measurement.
{"formula": "RbSr2Ta3O10", "space_group": "P4/mmm", "property": "electric field gradients and quadrupole couplings", "method": {"name": "r²SCAN", "program": "dft", "known_error": "In our tests on 74 crystals, 83 quadrupole couplings of various elements lay typically 10% from the measured ones, and within 25% four times in five, though small ones can be far off."}, "notes": ["The gradients are for atoms at rest. Vzz is the tensor's principal value of largest size. A coupling is the size of eQVzz/h, for the isotope's tabulated quadrupole moment Q (Stone, IAEA, INDC(NDS)-0833, 2021). A site's number counts its element's sites in the structure's order.", "Spin–orbit coupling is left out, which can move the gradients at and beside Ta. In our tests it moved some heavy elements' by next to nothing, and Bi's in Bi₂Se₃ by over half.", "The remaining notes are on the crystal's structure and ground state.", "The gap in r²SCAN is typically 20 to 30% too narrow, by our tests."], "structure": {"cell": {"a": 3.925, "c": 15.313}, "sites": [["Rb", "1a", 0, 0, 0], ["Sr", "2g", 0, 0, 0.3539], ["Ta", "1d", 0.5, 0.5, 0.5], ["Ta", "2h", 0.5, 0.5, 0.2145], ["O", "2e", 0, 0.5, 0.5], ["O", "2h", 0.5, 0.5, 0.0989], ["O", "2h", 0.5, 0.5, 0.3722], ["O", "4i", 0, 0.5, 0.2415]], "relaxed_in": "r²SCAN", "starting_structure": "a calculated one, made by putting other elements into a structure from the Materials Project or the Crystallography Open Database and relaxing it with the learned potential PET-OMat"}, "values": {"sites": {"Rb": {"Vzz_1e21_V_per_m2": 2.02, "asymmetry": 0.0, "Vzz_axis": "along c", "isotope": "87Rb", "quadrupole_coupling_size_MHz": 6.52, "highest_NQR_line_MHz": 3.26}, "Sr": {"Vzz_1e21_V_per_m2": 1.99, "asymmetry": 0.0, "isotope": "87Sr", "quadrupole_coupling_size_MHz": 14.7, "highest_NQR_line_MHz": 2.44}, "Ta1": {"Vzz_1e21_V_per_m2": -14.0, "asymmetry": 0.0, "isotope": "181Ta", "quadrupole_coupling_size_MHz": 1072, "highest_NQR_line_MHz": 230}, "Ta2": {"Vzz_1e21_V_per_m2": 3.26, "asymmetry": 0.0, "isotope": "181Ta", "quadrupole_coupling_size_MHz": 250, "highest_NQR_line_MHz": 53.6}, "O1": {"Vzz_1e21_V_per_m2": -1.44, "asymmetry": 0.22, "isotope": "17O", "quadrupole_coupling_size_MHz": 0.892, "highest_NQR_line_MHz": 0.265}, "O2": {"Vzz_1e21_V_per_m2": -3.8, "asymmetry": 0.0, "isotope": "17O", "quadrupole_coupling_size_MHz": 2.35, "highest_NQR_line_MHz": 0.705}, "O3": {"Vzz_1e21_V_per_m2": -0.047, "asymmetry": 0.0, "isotope": "17O", "quadrupole_coupling_size_MHz": 0.029, "highest_NQR_line_MHz": 0.009}, "O4": {"Vzz_1e21_V_per_m2": 3.53, "asymmetry": 0.54, "isotope": "17O", "quadrupole_coupling_size_MHz": 2.18, "highest_NQR_line_MHz": 0.624}}}, "ground_state": {"method": "r²SCAN", "program": "dft", "energy_above_hull_meV_per_atom": 7, "magnetic_order": "none"}, "run_times": {"this_property": ["r²SCAN single point with electric field gradients (16 atoms, 196 k-points): 13 s on 4 vCPUs (AMD EPYC)."]}}